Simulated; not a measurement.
{"formula": "CuAs2O4", "space_group": "P4_2/mbc", "property": "the optical frequencies, with the atoms that move in each", "method": {"name": "lattice dynamics at Γ, starting from the crystal as relaxed in vdW-DF3-opt2", "program": "VASP 6.6.1", "run_in": "vdW-DF3-opt2", "as_run": ["VASP calculated the vibrations at Γ from displacements in vdW-DF3-opt2, for the relaxed crystal, in its magnetic order."], "in_general": "The harmonic frequencies at the zone centre of the primitive cell are calculated in the ground state's own method and magnetic order, for a metal or an insulator. They leave out the longitudinal shift, anharmonicity and the rest of the zone, so they can't show that a crystal is stable. Against 15 or more crystals' measurements, r²SCAN's and HSE06's highest frequency was typically 2 or 3% off, more if soft. Our DFT code gives the force constants, or VASP the forces on displaced atoms, from which our own scripts take them. The scripts impose the crystal's symmetry and the acoustic sum rule, and find the modes."}, "notes": ["VASP calculated the vibrations at Γ from displacements in vdW-DF3-opt2, for the relaxed crystal, in its magnetic order."], "caution": "Some of these results are doubtful; see the notes after them.", "structure": {"cell": {"a": 8.649, "c": 5.592}, "sites": [["Cu", "4d", 0, 0.5, 0.25], ["As", "8h", 0.1586, 0.2015, 0], ["O", "8g", 0.2021, 0.7021, 0.25], ["O", "8h", 0.1262, 0.4059, 0]], "relaxed_in": "vdW-DF3-opt2", "starting_structure": "a measured one from the Crystallography Open Database"}, "values": {"lowest_optical_vibration_at_Γ_in_cm⁻¹": 14, "highest_vibration_at_Γ_without_the_longitudinal_shift_in_cm⁻¹": 733}, "notes_on_the_results": {"notes": ["Optical vibrations at Γ in cm⁻¹, each with the element that has the largest share of its kinetic energy: 14 (73% O), 27 (71% As), 38 (×2, 57% As), 62 (×2, 52% As), 62 (72% As), 63 (67% As), 70 (64% O), 82 (×2, 44% As), 101 (×2, 49% Cu), 105 (×2, 57% O), 108 (70% As), 126 (75% As), 129 (×2, 53% O), 130 (74% As), 132 (72% As), 152 (47% O), 158 (51% O), 165 (×2, 62% As), 176 (×2, 62% Cu), 180 (55% As), 194 (64% As), 208 (58% O), 221 (58% O), 232 (×2, 46% O), 234 (72% As), 247 (80% As), 250 (×2, 52% O), 256 (×2, 56% As), 282 (58% O), 303 (51% O), 355 (×2, 83% O), 358 (59% O), 374 (×2, 98% O), 382 (65% O), 392 (×2, 45% O), 402 (47% O), 404 (72% O), 417 (54% O), 422 (×2, 75% O), 436 (82% O), 446 (86% O), 448 (×2, 86% O), 448 (85% O), 466 (81% O), 474 (×2, 78% O), 484 (77% O), 485 (77% O), 501 (82% O), 522 (99% O), 533 (×2, 93% O), 538 (100% O), 549 (×2, 89% O), 576 (90% O), 596 (92% O), 652 (×2, 89% O), 702 (×2, 90% O), 704 (91% O), 705 (90% O), 718 (90% O), 733 (90% O). In a polar crystal these are the transverse frequencies.", "The lowest frequency is too near zero to tell whether the crystal would distort, since for such a vibration a real one under 20 cm⁻¹ can't be told from an imaginary one.", "Each element's frequency in cm⁻¹, if one of its atoms moved in every primitive cell, all in step, with the other atoms held, as a root mean square over sites and directions: Cu 238, As 263 and O 444. The root mean square of all the frequencies at Γ, with the three acoustic ones as zero, is 375 cm⁻¹."], "on_the_method": {"caveats": ["The lowest frequency is too near zero to tell whether the crystal would distort, since for such a vibration a real one under 20 cm⁻¹ can't be told from an imaginary one."]}}, "run_times": {"this_calculation": ["VASP, vdW-DF3-opt2 forces in one displaced cell for Γ phonons, 16 runs (28 atoms, 54 k-points, spin-polarised): 10 to 48 min each on 16 vCPUs, summing to 5.2 h."]}}